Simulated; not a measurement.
{"formula": "Ca2Pt4AuGa3", "space_group": "P-4m2", "property": "relaxed structure and formation energy", "method": {"name": "r²SCAN", "program": "our DFT code", "known_error": "On alloys and other crystals with few anions or none in our tests, it missed measured formation enthalpies by 0.05 eV per atom and volumes by 1.5% on average. Its competing phases and elements may have used any of our builds. Put on one zero, their energies agreed within 0.13 meV per atom in nine of ten, but about one magnetic run in fifty ended in another state."}, "notes": ["A learned potential took the relaxation's first steps, and DFT finished it. No distortion of lower symmetry was looked for, except any that an order of spins or orbitals brings, so the crystal may be unstable against one.", "The values with spin–orbit coupling rest on a further run, with no atom moved. All the others leave it out. In our tests on six compounds, our DFT code and VASP differed by 0.01 eV per atom on average in the coupling's effect on the formation energy.", "The hull is built from a list of measured and predicted phases of these elements, in the same method. Most of those were relaxed by a learned potential and then loosely by DFT, which in a few left the potential's cell as it was.", "In our tests the cohesive energies of 22 transition metals missed by 0.4 eV per atom on average, and a compound carries its elements' errors in proportion.", "The states at the Fermi level are averaged over about 0.1 eV.", "A label such as Pt1 counts that element's sites, in the structure's order.", "The formation energy is relative to fcc Ca, fcc Pt, fcc Au and α-Ga.", "Our list of phases has no other structure of this formula, so none was compared."], "values": {"formation_energy_eV_per_atom": -0.854, "energy_above_hull_meV_per_atom": 63, "cohesive_energy_eV_per_atom": 4.74, "band_gap_eV": 0.0, "states_at_fermi_level_per_eV_per_atom": 0.36, "unenhanced_sommerfeld_coefficient_mJ_per_K2_per_mol_of_atoms": 0.85, "density_g_per_cm3": 11.12, "volume_Å3_per_atom": 18.92, "magnetic_order": "none", "formation_energy_with_spin_orbit_eV_per_atom": -0.828, "band_gap_with_spin_orbit_eV": 0.0, "states_at_fermi_level_with_spin_orbit_per_eV_per_atom": 0.38, "dimensions_of_bonding": 3, "is_polar": false, "nearest_neighbours_Å": {"Pt–Ga": 2.42, "Pt–Au": 2.7, "Ca–Pt": 3.07}, "neighbours": {"Ca": "8 Pt (4 at 3.07 and 4 at 3.53 Å), 6 Ga (4 at 3.23 and 2 at 3.43 Å) and 2 Au at 3.43 Å", "Pt1 and Pt2": "4 Ga at 2.51 Å, 4 Pt at 2.90 Å and 4 Ca at 3.53 Å [distorted cuboctahedron]", "Pt3": "3 Ga (1 at 2.42 and 2 at 2.70 Å), 2 Au at 2.70 Å and 4 Ca at 3.07 Å", "Au": "4 Pt at 2.70 Å, 4 Ga at 2.90 Å and 4 Ca at 3.43 Å [distorted cuboctahedron]", "Ga1": "4 Pt at 2.70 Å, 4 Au at 2.90 Å and 4 Ca at 3.43 Å [distorted cuboctahedron]", "Ga2": "5 Pt (1 at 2.42 and 4 at 2.51 Å) and 4 Ca at 3.23 Å"}, "lowest_mixture_of_other_formulas": [{"formula": "CaPt3Ga2", "space_group": "P6/mmm", "share_of_atoms": 0.6, "formation_energy_eV_per_atom": -0.938, "structure_is_from": "OQMD"}, {"formula": "CaPt2Ga2", "space_group": "P4/nmm", "share_of_atoms": 0.25, "formation_energy_eV_per_atom": -0.955, "structure_is_from": "OQMD"}, {"formula": "CaAu2", "space_group": "Imma", "share_of_atoms": 0.15, "formation_energy_eV_per_atom": -0.763, "structure_is_from": "the Materials Project"}], "energy_above_that_mixture_meV_per_atom": 63}, "structure": {"cell": {"a": 4.101, "c": 11.251}, "sites": [["Ca", "2g", 0, 0.5, 0.2554], ["Pt", "1a", 0, 0, 0], ["Pt", "1b", 0.5, 0.5, 0], ["Pt", "2g", 0, 0.5, 0.6557], ["Au", "1c", 0.5, 0.5, 0.5], ["Ga", "1d", 0, 0, 0.5], ["Ga", "2g", 0, 0.5, 0.8706]], "relaxed_in": "r²SCAN", "before_relaxation": {"source": "a calculated one from the Alexandria database", "space_group": "P-4m2", "cell": {"a": 4.154, "c": 11.282}, "sites": [["Ca", "2g", 0, 0.5, 0.2553], ["Pt", "1a", 0, 0, 0], ["Pt", "1b", 0.5, 0.5, 0], ["Pt", "2g", 0, 0.5, 0.655], ["Au", "1c", 0.5, 0.5, 0.5], ["Ga", "1d", 0, 0, 0.5], ["Ga", "2g", 0, 0.5, 0.8708]]}}, "notes_on_the_results": {"notes": ["No lower state came from starting with parallel or opposed spins."]}, "run_times": {"relaxation_and_ground_state": ["The learned potential PET-MAD, first guess at the structure, which DFT may not use (10 atoms): 9 s on 4 vCPUs (Intel Xeon).", "Our DFT code, r²SCAN single point, 8 runs (10 atoms): from 14 s (196 k-points, light settings) to 36 s (196 k-points, spin-polarised, light settings) on 4 vCPUs, summing to 2.9 min.", "Our DFT code, r²SCAN single point, 4 runs (20 atoms, spin-polarised, light settings): from 20 s (98 k-points) to 30 s (108 k-points) on 16 vCPUs (AMD EPYC), summing to 96 s.", "Our DFT code, r²SCAN relaxation (10 atoms, 196 k-points, 5 steps): 32 s on 4 vCPUs (AMD EPYC).", "Our DFT code, r²SCAN single point with band energies (10 atoms, 256 k-points, bands at 115 k-points): 19 s on 16 vCPUs (AMD EPYC).", "Our DFT code, r²SCAN single point with density of states (10 atoms, 147 k-points, 1,176-point k-mesh for the density of states): 39 s on 4 vCPUs (AMD EPYC).", "Our DFT code, r²SCAN+SOC single point with density of states (10 atoms, 147 k-points, 1,176-point k-mesh for the density of states): 45 s on 16 vCPUs (AMD EPYC).", "Together these used 59 vCPU-minutes."]}}